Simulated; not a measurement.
{"formula": "Rb6RuF12", "space_group": "R-3", "property": "Bader charges", "method": {"name": "r²SCAN, with Bader's analysis of the density", "program": "our DFT code", "known_error": "In our tests on over 100 crystals, our DFT code's and VASP's mean charges of an element differed by 0.01 e in the median, and by about 0.3 e at most, in perchlorates, where our DFT code's match a calculation with all the electrons."}, "notes": ["Sites are numbered by element in the order of the structure's list, and are given only where an element's atoms differ by 0.05 e or more.", "A Bader charge is not an oxidation state: in a salt it's usually smaller, and in an alloy it also counts how the atoms share the space.", "Our own script averages the atoms' charges, and gives any maximum of the density on a bond between two like atoms of a non-metal or metalloid to those atoms.", "The remaining notes are on the crystal's structure and ground state.", "r²SCAN can choose the wrong magnetic order, or give one to a crystal that really has none."], "caution": "The crystal's structure or ground state is in some doubt; see the notes after the results.", "structure": {"cell": {"a": 12.033, "c": 11.03}, "sites": [["Rb", "18f", 0.0272, 0.2352, 0.6441], ["Ru", "3a", 0, 0, 0], ["F", "18f", 0.0208, 0.2266, 0.3962], ["F", "18f", 0.0204, 0.1366, 0.9031]], "relaxed_in": "r²SCAN", "starting_structure": "a calculated one from the Alexandria database"}, "values": {"mean_charges_e": {"Rb": 0.91, "Ru": 2.54, "F": -0.67}, "charges_of_unlike_sites_e": {"F1": -0.75, "F2": -0.59}, "mean_basin_volumes_Å3": {"Rb": 27.5, "Ru": 9.4, "F": 18.6}}, "ground_state": {"method": "r²SCAN", "program": "our DFT code", "energy_above_hull_meV_per_atom": 70, "magnetic_order": "ferromagnetic", "kind_of_order_is_decided_in_this_method": false}, "notes_on_the_results": {"notes": ["The basins leave out 14% of the cell, where the density is under 0.001 electrons per bohr³.", "The remaining notes are on the crystal's structure and ground state.", "The magnetic order is undecided, since the lowest states are too close to rank with confidence.", "The Ru ions lie on a symmetry axis and, by a rough count from the net moment, may have their d level partly filled. Uniform strains that split it led to no clearly lower state, but no run started from a Jahn–Teller distortion that alternates from ion to ion. So r²SCAN could have missed a gap that needs such a distortion, or an order of the orbitals or charges.", "Without a U, the gap in r²SCAN of a compound with moments on an open d shell can be several times too narrow.", "The ground state leaves out spin–orbit coupling, which is strong on Ru, and can change or remove the moments, and with them the order and any gap."]}, "run_times": {"this_property": ["Our DFT code, r²SCAN single point with Bader charges (19 atoms, 224 k-points, spin-polarised): 84 s on 16 vCPUs (Intel Xeon)."]}}